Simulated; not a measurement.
{"formula": "LaNiGaN", "space_group": "P4/nmm", "property": "optical response and colour of a metal", "method": {"name": "r²SCAN", "program": "dft", "known_error": "In our tests on 21 metals, its reflectance near 633 nm missed the measured one by 4 percentage points in the median, but by 19 to 28 in copper, TiN and AuAl₂, and in an earlier test by 38 in VN."}, "notes": ["The spectrum is that of independent particles, without local fields or spin–orbit coupling. The free electrons' damping isn't calculated, but taken as 0.1 eV. The transitions between bands are smeared by 0.1 eV, and their lifetimes, which would smooth peaks and dips, are left out.", "A reflectance is a flat surface's at normal incidence, and the colour is that of its mirror reflection in daylight. They and ε are means over polarisations. The film is free-standing and has that mean ε, and the sunlight is AM1.5G. The sphere is far smaller than the wavelength, and a value for a range is a mean over photon energy.", "r²SCAN misplaces the f levels of La, so the transitions from or to them are unreliable.", "The lowest plasmon is taken as the first energy at which ε₁ rises through zero with an ε₂ under 2, or under 5 if that zero is sharp. The strongest peak of energy loss can lie far higher. Over 8 eV ε₁ often grazes zero, so the plasmon can be many eV wide, and another zero could have counted. Its energy hasn't been tested against measurement."], "structure": {"origin_choice": 2, "cell": {"a": 3.787, "c": 8.998}, "sites": [["La", "2c", 0.25, 0.25, 0.3536], ["Ni", "2a", 0.75, 0.25, 0], ["Ga", "2c", 0.25, 0.25, 0.8434], ["N", "2c", 0.25, 0.25, 0.6237]], "relaxed_in": "r²SCAN", "starting_structure": "a calculated one from the Alexandria database"}, "values": {"unscreened_plasma_energy_of_free_electrons_eV": 3.83, "least_unscreened_plasma_energy_over_polarisations_eV": 3.19, "polarisation_of_plasmon_and_onset": "across c", "lowest_plasmon_eV": 11.14, "interband_onset_eV": null, "reflectance_percent": {"450 nm": 35, "550 nm": 33, "633 nm": 32, "650 nm": 32}, "permittivity_at_633_nm": {"ε1": 5.3, "ε2": 7.8}, "interband_ε2": {"0.5 eV": 14, "0.75 eV": 17, "1 eV": 14, "1.25 eV": 7.8, "1.5 eV": 6.5, "2 eV": 7.9, "3 eV": 9.5, "5 eV": 6.7}, "colour_CIELAB": {"L*": 64, "a*": 2, "b*": -2, "C*": 3}, "sunlight_absorbed_by_an_opaque_piece_percent": 58, "daylight_through_a_10_nm_film_percent": 45, "width_of_hyperbolic_range_eV": 0.0, "absorption_of_a_small_sphere_in_water_um2_per_um3": {"400 to 700 nm": 17, "700 to 1350 nm": 12}, "mean_interband_ε2_from_800_to_2500_nm": 12}, "ground_state": {"method": "r²SCAN", "program": "dft", "energy_above_hull_meV_per_atom": 50, "magnetic_order": "none"}, "notes_on_the_results": {"notes": ["The free electrons' plasma energy is 3.83 eV (4.1 across c and 3.2 along c). The plasmon is given for light polarised across c, where the crystal conducts best. That polarisation's ε₁ first rises through zero at 1.61 eV, but with an ε₂ of 7.6 that is too damped to count as a plasmon. The lowest zero that is sharp, or has little loss, is the plasmon at 11.14 eV. By axis, the lowest plasmons are: none under 8 eV (a zero at 1.61 eV is too damped) across c and 6.88 eV (a zero at 1.09 eV is too damped) along c.", "Up to 8 eV, the mean ε₂ of the transitions between bands has local peaks of 17 at 0.8 eV, 9.8 at 2.9 eV and 8.5 at 4.4 eV. For light polarised across c, the ε₂ of the transitions between bands is already over 1 at 0.3 eV, the lowest energy that is looked at, so no onset is given. A clear window, in which it stays under 1 just above the plasmon, is looked for only where the plasmon lies under 5 eV.", "At 633 nm, depending on the polarisation, it reflects 30% across c and 37% along c, a contrast of 7 points.", "The absorption of a small sphere of it in water has no strong, clear peak between 0.5 and 5 eV, but rises to 44 μm² per μm³ by 5 eV. The sphere's plasmon needs ε₁ near −3.5 and a small ε₂.", "From 6.17 eV to 6.87 eV, ε₁ is negative for one polarisation and positive for another, and that is the widest of several such stretches. But to count as hyperbolic it has to be larger in size than ε₂ in both, and no such range is 0.05 eV wide. Within that stretch it comes nearest at 6.28 eV, where ε is 1.6 + 6.6i across c and −1.9 + 7.8i along c."]}, "run_times": {"this_property": ["r²SCAN single point with independent-particle optics (8 atoms, 486 k-points, 122 bands, k·p interpolation between the k-points): 1.8 min on 4 vCPUs (Intel Xeon)."]}}